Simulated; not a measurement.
{"formula": "NiPt", "space_group": "Pmmm", "property": "band gap", "method": {"name": "HSE06, without phonons or spin–orbit coupling", "program": "dft", "known_error": "In our tests HSE06 closed several narrow gaps, of up to 0.3 eV, and an optical one of 0.75 eV. A zero can also be false where the real crystal has a lower symmetry."}, "notes": ["The remaining notes are on the crystal's structure and ground state.", "r²SCAN can give a metal moments that are too large, or that the real one lacks, and can choose the wrong order."], "caution": "The crystal's structure or ground state is in some doubt; see the notes after the results.", "values": {"band_gap_eV": 0.0}, "measured": ["Measured on Pt0.5Ni0.5 (alloy, disordered fcc, Fm-3m): band gap 0 eV (a metal, no gap)."], "structure": {"cell": {"a": 3.692, "b": 5.355, "c": 8.02}, "sites": [["Ni", "1a", 0, 0, 0], ["Ni", "1e", 0, 0.5, 0], ["Ni", "2p", 0.5, 0.2353, 0.5], ["Ni", "2q", 0, 0, 0.3435], ["Pt", "2r", 0, 0.5, 0.3399], ["Pt", "4v", 0.5, 0.2446, 0.1682]], "relaxed_in": "r²SCAN", "starting_structure": "a calculated one from the Alexandria database"}, "ground_state": {"method": "r²SCAN", "program": "dft", "energy_above_hull_meV_per_atom": 63, "band_gap_eV": 0.0, "band_gap_with_spin_orbit_eV": 0.0, "magnetic_order": "ferromagnetic"}, "notes_on_the_results": {"notes": ["Neither spin has a gap at the Fermi level in HSE06.", "HSE06's result is from a start with a U on the d or f orbitals (but none in the result), which ends 7 meV per atom below the usual start, with no atom moved.", "The remaining notes are on the crystal's structure and ground state.", "The crystal lies 63 meV per atom above another structure of this formula, one from the Materials Project in space group P4/mmm."]}, "run_times": {"this_property": ["HSE06 single point with band energies (12 atoms, 108 k-points, bands at 16 k-points, spin-polarised): 28 min on 16 vCPUs (AMD EPYC).", "HSE06 single point (12 atoms, 108 k-points, spin-polarised): 85 s on 16 vCPUs (AMD EPYC).", "HSE06 single point with band energies (12 atoms, 108 k-points, bands at 16 k-points, spin-polarised): 1.9 min on 16 vCPUs (AMD EPYC).", "Together these used 8.4 vCPU-hours."]}}